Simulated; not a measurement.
{"property": "core-level binding energies and their shifts (XPS)", "surface": "bare Ir(111)", "species": "What this step leaves on the surface.", "step": "Dissociative adsorption, on bare Ir(111): MoCl₅ dissociates at its bond to Cl", "equation": "MoCl₅ → MoCl₄* + Cl*", "notation": "A star marks what is bound to the surface.", "molecules": ["MoCl₅, molybdenum pentachloride"], "structure_from": "r²SCAN+rVV10 in our DFT code relaxed it, after a search with a learned potential. In that functional the step's energy is -4.46 eV, where a negative one is downhill. That doesn't show that the step occurs, and the product may have lower forms.", "series": ["Core levels after a step on several surfaces: MoCl₅ dissociates at its bond to Cl, changing the surface", "Core levels after a step on bare Ir(111): MCl₅ dissociates at its bond to Cl, changing the central atom M", "Core levels after a step on bare Ir(111): a precursor of Mo dissociates at its bond to Cl, changing the rest of the precursor", "Core levels after a step on bare Ir(111): MoCl₅ loses one Cl after another, the first as it arrives from the gas, changing the number of ligands already lost"], "slab": "The slab was cut from the bulk crystal, with 4 atomic layers. The lowest 2 are held at the bulk's places. Here its cell has 64 Ir, Mo and 5 Cl in all, on 1.02 nm², which makes 0.98 of the added species per nm².", "definition": "A binding energy is the energy that takes one electron out of that atom's core shell, with the other electrons relaxed and the nuclei held, as in the main line of an X-ray photoelectron spectrum (XPS). It counts from the Fermi level. For a shift from a gas, the clean face's work function is added. A shift is this line less the other, so that a positive one is a higher binding energy. Its initial-state part is the change in the depth of the shell's Kohn–Sham level without a hole, and its final-state part is the rest, which is negative where the hole is better screened. Satellites, multiplets and vibrations are left out.", "method": "Plane-wave PAW DFT in VASP 6.6.1, in r²SCAN, RPBE and PBEsol, all on that one structure, with a cutoff of 450 eV, real-space projectors, Gaussian smearing of 0.15 eV, a shifted 3×3 mesh, and the Coulomb kernel cut off across the vacuum. The PAW files are Ir, Mo_sv and Cl_GW. Each energy is the difference of two self-consistent total energies, with and without the hole (ΔSCF). The hole is spherical and has no spin, and the rest of the core is frozen. The runs are spin-polarised, with a free moment. The electron goes to the Fermi level. Our own classical correction, for a charge and its mirror image with the calculated dipole, takes out the repulsion of the hole's periodic images. Charges are Bader's, from critic2, and count the hole's own. They're only a rough guide to a shift, since a hole makes its atom's basin swell, and the border between two atoms of one element moves easily. So a species' gain of Bader electrons overstates what the hole draws from the slab, most of all where its atom is bonded to the surface. A bond here is a distance within about 0.4 Å of the sum of two covalent radii.", "scale": "The calculation gives only differences, so each functional is made to match one measured line of each element, which no shift depends on: Mo 3d5/2 at 227.9 eV from the Fermi level in molybdenum (as given by the X-Ray Data Booklet); Cl 2p3/2 at 207.39 eV in HCl gas (as given by Beach, 1985); Ir 4f7/2 at 60.8 eV from the Fermi level in iridium (as given by the X-Ray Data Booklet).", "known_errors": "Our lab check was on faces of metals, clean and with atoms or small molecules. r²SCAN missed 19 measured shifts of the substrate's own top atoms by 0.07 eV on average, or 20% of their mean size (RPBE by 0.06 eV and PBEsol by 0.06 eV), and by 0.1 at most, and had the right sign in 15 of the 15 of 0.2 eV or more. It missed 34 binding energies by 0.20 eV on average, or 0.05% (RPBE by 0.26 eV and PBEsol by 0.27 eV), and by 0.7 at most. In a change of those from one species or surface to another it missed by 0.29 eV, or 23% of the changes' mean size. That met our own marks. It had no case like this one, with such a species on this sort of substrate, so these values' errors may be larger. A transition metal's own line in a compound is less sure: r²SCAN missed 6 measured shifts of Ti, Cr, Fe and Co between gases by 0.45 eV on average, or 18% (HSE06 by 0.30 eV). The scale of Mo is set in a metallic crystal, and carries over to other materials less well. On such scales r²SCAN's binding energies of gases were off from measurements by -0.1 to +0.1 eV for Sn, -1.2 to -0.3 eV for Ti, -1.1 to -0.3 eV for Cr, +0.3 to +0.4 eV for Fe and +0.2 to +0.9 eV for Co (at most 0.3%), and no other element was tested. A distance between such a line and another element's has that error too, and shifts between like compounds should be surer. On the molecules by which we chose the PAW files, r²SCAN's shifts differed on average from those of all-electron PySCF, whose whole core relaxes, by 0.17 eV for Mo (3%; 4 molecules; 0.04 eV in the final-state part alone) and 0.09 eV for Cl (3%; 7 molecules; 0.03 eV in the final-state part alone). No all-electron calculation has tested the frozen core of Ir. In tests on Al, Cu or Ru, a line moved by 0.02 eV on average and 0.07 at most with the holes twice as far apart, at the same coverage (6 holes, in PBEsol); by 0.01 eV on average and 0.02 at most with a finer k-mesh (6 holes, in PBEsol); by 0.04 eV on average and 0.14 at most with a cutoff of 600 eV and exact projectors (6 holes, in r²SCAN). At the top of a tall species the holes' distance moved one by 0.11 eV. No thicker slab of a metal was tested. No shift of a surface species from a free molecule was checked against measurements, and such a one also has the error of the face's vacuum level. The lines are for this coverage, and include the field of the species in the other cells. In three PBEsol tests outside metals, a quarter of the coverage moved a line by 0.14 to 0.37 eV, or 14 to 27% of the species' change to the vacuum level. A line also depends on its structure: bonds 0.02 Å shorter moved one molecule's Hf 4f by 0.22 eV.", "substrate": {"about": "Its own lines are of a hole in a supercell of 64 atoms of the bulk crystal, at the slab's calculated lattice. The scales' crystals have lattices of their own, so even a pure metal's line can differ a little from the one that sets its scale.", "binding_energy_eV": {"Ir 4f7/2": {"r²SCAN": 60.81, "RPBE": 60.81, "PBEsol": 60.81}}, "clean_face's_work_function_eV": {"r²SCAN": 5.56, "RPBE": 5.35, "PBEsol": 5.64}, "work_function_with_the_species_in_r²SCAN_eV": 5.49}, "lines": [{"line": "Mo 3d5/2", "atom": "Mo1", "which_is": "Mo in Cl4Mo, bonded to 4 Cl, and to 2 Ir of the surface", "atoms_like_it_with_itself": 1, "bond_lengths_ang": {"Cl": [2.28, 2.41, 2.43, 2.44], "surface Ir": [2.31, 2.92]}, "height_over_the_clean_face's_outermost_heavy_atom_ang": 2.3, "doubt": "The atom has a moment, so its measured line is split by the hole's spin, and this is only about the mean of those parts.", "binding_energy_eV": {"r²SCAN": 228.79, "RPBE": 228.72, "PBEsol": 228.7}, "shifts": [{"from": "free Mo(CO)6's Mo bonded to 6 C", "eV": {"r²SCAN": -0.49, "RPBE": -0.64, "PBEsol": -0.45}, "initial-state_part_in_r²SCAN_eV": 2.54, "final-state_part_in_r²SCAN_eV": -3.03}], "in_r²SCAN": {"bader_charge_without_and_with_the_hole_e": [1.58, 1.2], "species'_gain_of_bader_electrons_with_the_hole": 1.18, "moment_without_and_with_the_hole_muB": [0.98, 1.57], "correction_for_the_hole's_images_already_included_eV": 0.0}}, {"line": "Cl 2p3/2", "atom": "Cl2", "which_is": "Cl, bonded to 3 Ir of the surface", "atoms_like_it_with_itself": 1, "bond_lengths_ang": {"surface Ir": [2.49, 2.49, 2.51]}, "height_over_the_clean_face's_outermost_heavy_atom_ang": 1.9, "binding_energy_eV": {"r²SCAN": 198.66, "RPBE": 198.75, "PBEsol": 198.81}, "shifts": [{"from": "free HCl's Cl bonded to H", "eV": {"r²SCAN": -3.17, "RPBE": -3.29, "PBEsol": -2.94}, "initial-state_part_in_r²SCAN_eV": 1.63, "final-state_part_in_r²SCAN_eV": -4.8}], "in_r²SCAN": {"bader_charge_without_and_with_the_hole_e": [-0.34, 0.02], "species'_gain_of_bader_electrons_with_the_hole": 0.69, "correction_for_the_hole's_images_already_included_eV": 0.0}}, {"line": "Cl 2p3/2", "atom": "Cl3", "which_is": "Cl in Cl4Mo, bonded to Mo, and to Ir of the surface", "atoms_like_it_with_itself": 3, "bond_lengths_ang": {"Mo": [2.43], "surface Ir": [2.44]}, "height_over_the_clean_face's_outermost_heavy_atom_ang": 2.5, "binding_energy_eV": {"r²SCAN": 198.33, "RPBE": 198.42, "PBEsol": 198.47}, "shifts": [{"from": "free HCl's Cl bonded to H", "eV": {"r²SCAN": -3.49, "RPBE": -3.62, "PBEsol": -3.28}, "initial-state_part_in_r²SCAN_eV": 0.84, "final-state_part_in_r²SCAN_eV": -4.33}], "in_r²SCAN": {"bader_charge_without_and_with_the_hole_e": [-0.45, 0.01], "species'_gain_of_bader_electrons_with_the_hole": 0.71, "range_of_the_like_atoms'_initial-state_shifts_from_this_one_eV": [-0.07, 0.16], "correction_for_the_hole's_images_already_included_eV": -0.01}}, {"line": "Cl 2p3/2", "atom": "Cl4", "which_is": "Cl in Cl4Mo, bonded to Mo", "atoms_like_it_with_itself": 1, "bond_lengths_ang": {"Mo": [2.28]}, "height_over_the_clean_face's_outermost_heavy_atom_ang": 3.8, "binding_energy_eV": {"r²SCAN": 197.79, "RPBE": 197.88, "PBEsol": 197.9}, "shifts": [{"from": "free HCl's Cl bonded to H", "eV": {"r²SCAN": -4.04, "RPBE": -4.16, "PBEsol": -3.84}, "initial-state_part_in_r²SCAN_eV": -0.13, "final-state_part_in_r²SCAN_eV": -3.91}], "in_r²SCAN": {"bader_charge_without_and_with_the_hole_e": [-0.5, 0.04], "species'_gain_of_bader_electrons_with_the_hole": 0.8, "correction_for_the_hole's_images_already_included_eV": -0.07}}, {"line": "Ir 4f7/2", "atom": "Ir5", "which_is": "surface Ir bonded to 9 Ir, and to Cl and Mo of the species", "atoms_like_it_with_itself": 1, "bond_lengths_ang": {"Ir": "2.67 to 2.84", "species Cl": [2.43], "species Mo": [2.92]}, "height_over_the_clean_face's_outermost_heavy_atom_ang": 0.1, "binding_energy_eV": {"r²SCAN": 60.49, "RPBE": 60.5, "PBEsol": 60.5}, "shifts": [{"from": "the substrate's own line", "eV": {"r²SCAN": -0.32, "RPBE": -0.31, "PBEsol": -0.3}, "initial-state_part_in_r²SCAN_eV": -0.35, "final-state_part_in_r²SCAN_eV": 0.03}], "in_r²SCAN": {"bader_charge_without_and_with_the_hole_e": [-0.01, -0.15], "correction_for_the_hole's_images_already_included_eV": 0.0}}, {"line": "Ir 4f7/2", "atom": "Ir6", "which_is": "surface Ir bonded to 9 Ir, and to Cl of the species", "atoms_like_it_with_itself": 5, "bond_lengths_ang": {"Ir": "2.64 to 2.78", "species Cl": [2.51]}, "height_over_the_clean_face's_outermost_heavy_atom_ang": 0.0, "binding_energy_eV": {"r²SCAN": 60.47, "RPBE": 60.47, "PBEsol": 60.49}, "shifts": [{"from": "the substrate's own line", "eV": {"r²SCAN": -0.34, "RPBE": -0.34, "PBEsol": -0.32}, "initial-state_part_in_r²SCAN_eV": -0.32, "final-state_part_in_r²SCAN_eV": -0.02}], "in_r²SCAN": {"bader_charge_without_and_with_the_hole_e": [0.05, -0.11], "range_of_the_like_atoms'_initial-state_shifts_from_this_one_eV": [-0.05, 0.08], "correction_for_the_hole's_images_already_included_eV": 0.0}}, {"line": "Ir 4f7/2", "atom": "Ir7", "which_is": "surface Ir bonded to 9 Ir, and to Mo of the species", "atoms_like_it_with_itself": 1, "bond_lengths_ang": {"Ir": "2.67 to 2.84", "species Mo": [2.31]}, "height_over_the_clean_face's_outermost_heavy_atom_ang": 0.1, "binding_energy_eV": {"r²SCAN": 60.87, "RPBE": 60.85, "PBEsol": 60.85}, "shifts": [{"from": "the substrate's own line", "eV": {"r²SCAN": 0.06, "RPBE": 0.04, "PBEsol": 0.04}, "initial-state_part_in_r²SCAN_eV": -0.13, "final-state_part_in_r²SCAN_eV": 0.19}], "in_r²SCAN": {"bader_charge_without_and_with_the_hole_e": [-0.24, -0.39], "correction_for_the_hole's_images_already_included_eV": 0.0}}], "agreement_of_the_functionals": {"shifts_whose_sign_they_agree_on": 6, "shifts_whose_sign_they_disagree_on": 0, "other_shifts_within_0.1_eV_of_zero_in_one_or_more": 1, "their_mean_span": "0.18 eV, or 11% of the shifts' mean size"}, "clean_face's_top_atoms'_binding_energies_in_r²SCAN_eV": ["Ir bonded to 9 Ir, 0.0 Å deep: 60.34", "Ir bonded to 12 Ir, 2.2 Å deep: 60.96"], "structure": {"about": "In Å, with z along the outward normal. The atoms with lines are numbered, and the rest of the species and the slab's nearest atoms follow.", "cell_ang": [[10.844, 0.0, 0.0], [-5.422, 9.391, 0.0], [0.0, 0.0, 21.0]], "atoms": ["Mo1 0.00 0.00 0.00", "Cl2 -3.53 -3.19 -0.33", "Cl3 0.22 2.41 0.24", "Cl4 -1.67 -0.05 1.55", "Ir5 1.95 -0.07 -2.17", "Ir6 -4.94 -2.38 -2.24", "Ir7 -0.89 -0.06 -2.13", "Cl 0.25 -2.42 0.23", "Cl 2.40 0.00 0.21", "Ir 0.54 -2.45 -2.19", "Ir 0.52 2.33 -2.17", "Ir -2.19 -2.40 -2.27", "Ir -3.53 -4.78 -2.25", "Ir -6.24 -1.63 -4.42", "Ir -7.59 -2.43 -2.28", "Ir -3.55 -0.02 -2.28", "Ir -6.22 -0.04 -2.29", "Ir 1.86 -1.61 -4.40", "Ir -2.22 2.30 -2.28", "Ir -3.54 -1.62 -4.45", "Ir -4.90 -3.97 -4.45", "Ir -6.29 -4.75 -2.29", "Ir 3.28 2.30 -2.28", "Ir 3.23 0.73 -4.45", "Ir -0.84 -1.62 -4.40", "Ir 0.53 0.73 -4.40", "Ir -2.17 0.73 -4.45"]}, "run_times": ["the ground state of a slab in VASP, in PBEsol and then RPBE and then r²SCAN (70 atoms): 6,331 s on 16 vCPUs (AMD EPYC).", "a core hole of a slab in VASP, in PBEsol and then RPBE and then r²SCAN, 7 runs (70 atoms): 3,349 to 5,893 s each on 16 vCPUs (AMD EPYC, Intel Xeon)."]}